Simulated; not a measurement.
{"formula": "KNaAmNbO5", "space_group": "P4/nmm", "property": "effective masses", "method": {"name": "r²SCAN without spin–orbit coupling or phonons, as the bare bands' conductivity masses, averaged over each edge's carriers at 300 K", "program": "The DFT code and BoltzTraP2 26.3.1"}, "notes": ["A carrier's mass is the harmonic mean over directions.", "The distance to the next band is the least at one k-point, among the states within 0.1 eV of the edge.", "The moments are held in their order, which a real crystal may have lost at 300 K. Another order, even of nearly the same energy, can halve or double a heavy mass.", "Values are capped at 50 mₑ. A heavier mass is only rough, and the interpolation's noise can make it far too light.", "In reality an actinide's 5f bands are much changed by spin–orbit coupling and by correlation, which are left out, so the figures for any edge that is made of them are only a rough guide.", "The remaining notes are on the crystal's structure and ground state.", "Nearly all the compounds of Am from which the hull is built are copies of like elements' compounds, so a missing competing phase is likelier than usual.", "A partly filled 5f shell has several states in r²SCAN, and a calculation can end in one that is up to 0.1 eV per atom above the lowest, with another gap and another ranking of the magnetic orders. In our tests against measurement, r²SCAN bound trivalent americium too weakly, by about 0.8 eV for each Am atom, and tetravalent by 0.4. So it can make americium divalent where it really isn't.", "The ground state's moments on americium are the spins alone, without the orbital moments that spin–orbit coupling brings. In trivalent americium, the usual kind, the orbital moment cancels the spin, so americium may really have no moment.", "r²SCAN puts the filled 5f levels of americium too high and the empty ones too low, so the real gap may be much wider than r²SCAN's, as it was by 1.5 to 2 eV in our tests of three dioxides.", "With spin–orbit coupling a gap in r²SCAN is usually too narrow, so it needn't be nearer the real one than the gap without.", "r²SCAN can choose the wrong magnetic order, or give one to a crystal that really has none."], "caution": "Some of these results are doubtful; see the notes after them.", "structure": {"origin_choice": 2, "cell": {"a": 5.707, "c": 8.228}, "sites": [["K", "2a", 0.75, 0.25, 0], ["Na", "2c", 0.25, 0.25, 0.2424], ["Am", "2b", 0.75, 0.25, 0.5], ["Nb", "2c", 0.25, 0.25, 0.7426], ["O", "2c", 0.25, 0.25, 0.9662], ["O", "8j", 0.019, 0.019, 0.671]], "relaxed_in": "r²SCAN", "starting_structure": "a guess, made by putting other elements into another crystal's structure, with its cell estimated from like compounds, by learned potentials and a fit to DFT's volumes"}, "values": {"electron_mass_mₑ": 11, "electron_masses_by_direction_mₑ": {"in the ab plane": 7.8, "along c": "over 50"}, "electron_density_of_states_mass_mₑ": 8.5, "effective_density_of_conduction_states_at_300_K_per_cm3": 6.3e+20, "conduction_bottom_at": "A", "distance_to_the_next_conduction_band_of_its_spin_eV": 1.39, "hole_mass_mₑ": 18, "hole_masses_by_direction_mₑ": {"in the ab plane": 12, "along c": "over 50"}, "hole_density_of_states_mass_mₑ": 19, "effective_density_of_valence_states_at_300_K_per_cm3": 2e+21, "valence_top_at": "R", "distance_to_the_next_valence_band_of_its_spin_eV": 0.0}, "ground_state": {"method": "r²SCAN", "program": "dft", "energy_above_hull_meV_per_atom": 0, "magnetic_order": "antiferromagnetic"}, "notes_on_the_results": {"notes": ["Electrons, whose edge lies at A: 7.84 mₑ in the ab plane and 160 along c, with a harmonic mean of 11.5. Their density-of-states mass, with all bands and valleys, is 8.53 mₑ. At the edge's own wavevector, the next band of its spin lies 1.68 eV higher. Among the states within 0.1 eV of the edge, that vertical distance falls to about 1.39 eV.", "Holes, whose edge lies at R: 12.0 mₑ in the ab plane and over 3200 along c, with a harmonic mean of 18.0. Their density-of-states mass, with all bands and valleys, is 18.6 mₑ. At the edge's own wavevector, the next band of its spin lies 0.11 eV lower. Among the states within 0.1 eV of the edge, that vertical distance falls to zero.", "The gap of these bands, 1.03 eV, is well under HSE06's, 3.65, so their edges may be other states than the real ones, or have other shapes."], "on_the_method": {"known_error": "We have no test on magnets or on bands as narrow as its electrons' and holes', whose masses depend strongly on the functional, and whose real carriers often hop as small polarons."}}, "run_times": {"this_property": ["r²SCAN single point with band energies, 4 runs (18 atoms, 150 k-points, spin-polarised): from 39 s (bands at 132 k-points) to 98 s (bands at 320 k-points) on 16 vCPUs, summing to 4.6 min.", "BoltzTraP2, band interpolation and Boltzmann transport (18 atoms, 8 bands, 122 irreducible k-points): 4 s on 4 vCPUs (Intel Xeon).", "Together these used 74 vCPU-minutes."]}}